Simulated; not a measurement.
{"formula": "Ba3In2SnBi6", "space_group": "P-3m1", "property": "optical response and colour of a metal", "method": {"name": "r²SCAN+rVV10", "program": "dft", "known_error": "In our tests on 21 metals, its reflectance near 633 nm missed the measured one by 4 percentage points in the median, but by 19 to 28 in copper, TiN and AuAl₂, and in an earlier test by 38 in VN."}, "notes": ["The spectrum is that of independent particles, without local fields or spin–orbit coupling. The free electrons' damping isn't calculated, but taken as 0.1 eV. The transitions between bands are smeared by 0.1 eV, and their lifetimes, which would smooth peaks and dips, are left out.", "A reflectance is a flat surface's at normal incidence, and the colour is that of its mirror reflection in daylight. They and ε are means over polarisations. The film is free-standing and has that mean ε, and the sunlight is AM1.5G. The sphere is far smaller than the wavelength, and a value for a range is a mean over photon energy.", "The lowest plasmon is taken as the first energy at which ε₁ rises through zero with an ε₂ under 2, or under 5 if that zero is sharp. The strongest peak of energy loss can lie far higher. Over 8 eV ε₁ often grazes zero, so the plasmon can be many eV wide, and another zero could have counted. Its energy hasn't been tested against measurement."], "values": {"unscreened_plasma_energy_of_free_electrons_eV": 4.08, "least_unscreened_plasma_energy_over_polarisations_eV": 2.24, "polarisation_of_plasmon_and_onset": "across c", "lowest_plasmon_eV": 10.55, "interband_onset_eV": null, "reflectance_percent": {"450 nm": 58, "550 nm": 60, "633 nm": 62, "650 nm": 62}, "permittivity_at_633_nm": {"ε1": -6.1, "ε2": 20}, "interband_ε2": {"0.5 eV": 40, "0.75 eV": 34, "1 eV": 33, "1.25 eV": 30, "1.5 eV": 27, "2 eV": 19, "3 eV": 9.3, "5 eV": 5.0}, "plasmonic_quality_−ε1/ε2_at_633_nm": 0.31, "colour_CIELAB": {"L*": 82, "a*": 1, "b*": 2, "C*": 3}, "sunlight_absorbed_by_an_opaque_piece_percent": 38, "daylight_through_a_10_nm_film_percent": 25, "width_of_hyperbolic_range_eV": 0.0, "absorption_of_a_small_sphere_in_water_um2_per_um3": {"400 to 700 nm": 19, "700 to 1350 nm": 4.5}, "mean_interband_ε2_from_800_to_2500_nm": 32}, "structure": {"cell": {"a": 7.123, "c": 9.98}, "sites": [["Ba", "1a", 0, 0, 0], ["Ba", "2d", "1/3", "2/3", 0.3866], ["In", "2d", "1/3", "2/3", 0.9854], ["Sn", "1b", 0, 0, 0.5], ["Bi", "6i", 0.1802, 0.8198, 0.7198]], "relaxed_in": "r²SCAN+rVV10", "starting_structure": "a calculated one from the Alexandria database"}, "ground_state": {"method": "r²SCAN+rVV10", "program": "dft", "energy_above_hull_meV_per_atom": 118, "magnetic_order": "none"}, "notes_on_the_results": {"notes": ["The free electrons' plasma energy is 4.08 eV (4.7 across c and 2.2 along c). The plasmon is given for light polarised across c, where the crystal conducts best. With the transitions between bands, the lowest plasmon lies at 10.55 eV, where that polarisation's ε₁ rises through zero and ε₂, with the free electrons' part, is 0.56.", "For light polarised across c, the ε₂ of the transitions between bands is already over 1 at 0.3 eV, the lowest energy that is looked at, so no onset is given. A clear window, in which it stays under 1 just above the plasmon, is looked for only where the plasmon lies under 5 eV.", "At 633 nm, by axis, ε is −10 + 17i across c and 1.9 + 25i along c. Depending on the polarisation, it reflects 65% across c and 56% along c, a contrast of 9 points.", "The absorption of a small sphere of it in water has no strong, clear peak between 0.5 and 5 eV, but rises to 105 μm² per μm³ by 5 eV. The sphere's plasmon needs ε₁ near −3.5 and a small ε₂.", "From 0.45 eV to 2.02 eV, ε₁ is negative for one polarisation and positive for another. But to count as hyperbolic it has to be larger in size than ε₂ in both, and no such range is 0.05 eV wide. Within that stretch it comes nearest at 0.66 eV, where ε is −24 + 48i across c and 11 + 22i along c.", "The remaining notes are on the crystal's structure and ground state.", "Spin–orbit coupling takes the ground state's density of states at the Fermi level from 0.42 to 0.50 per eV per atom."]}, "run_times": {"this_property": ["r²SCAN+rVV10 single point with independent-particle optics (12 atoms, 144 k-points, 213 bands, k·p interpolation between the k-points): 2.6 min on 4 vCPUs (AMD EPYC)."]}}